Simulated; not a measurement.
{"formula": "GeNb2O6", "space_group": "Cc", "property": "large polarons", "method": {"name": "r²SCAN, by Fröhlich's model and Feynman's solution of it, from the band masses, the Born charges and the vibrations at Γ", "program": "dft", "known_error": "In our tests on six simple semiconductors and halides, the electrons' coupling lay within 20% of the value that follows from measurements in five (listed by Devreese, arXiv:cond-mat/0004497) and was half of it in CuCl (whose measured phonon we took from memory), and holes, edges of d or f bands and compounds of Pb, Bi or Po weren't tested."}, "notes": ["Masses are in electron masses, at the polar phonons' energy from each band edge, and α is the Fröhlich coupling. The model leaves out short-range forces, which can trap a carrier whatever its α.", "Here k is in the reciprocal vectors of the cell that is given.", "The remaining notes are on the crystal's structure and ground state.", "The gap in r²SCAN is typically 20 to 30% too narrow, by our tests."], "structure": {"cell": {"a": 16.862, "b": 4.876, "c": 5.574, "beta": 89.99}, "sites": [["Ge", "4a", 0, 0.1895, 0], ["Nb", "4a", 0.1627, 0.2457, 0.3805], ["Nb", "4a", 0.3255, 0.2567, 0.0232], ["O", "4a", 0.0599, 0.077, 0.2946], ["O", "4a", 0.1321, 0.4588, 0.6309], ["O", "4a", 0.2083, 0.0612, 0.0457], ["O", "4a", 0.2713, 0.4371, 0.3423], ["O", "4a", 0.3483, 0.0415, 0.7598], ["O", "4a", 0.4213, 0.4253, 0.0756]], "relaxed_in": "r²SCAN", "starting_structure": "a guess, made by putting other elements into another crystal's structure, and relaxing or resizing it with learned potentials"}, "values": {"electron_frohlich_coupling": null, "electron_polaron_binding_meV": null, "electron_polaron_mass_m_e": null, "hole_frohlich_coupling": 3.14, "hole_polaron_binding_meV": 258, "hole_polaron_mass_m_e": 5.4, "mean_longitudinal_polar_phonon_meV": 79}, "ground_state": {"method": "r²SCAN", "program": "dft", "energy_above_hull_meV_per_atom": 17, "magnetic_order": "none"}, "notes_on_the_results": {"notes": ["ε∞ is 5.85 and ε₀ is 36.7, and 1/ε∞ − 1/ε₀, as a mean over directions, is 0.143. The longitudinal polar modes that screen most lie between 41 and 112 meV.", "Electrons, at a point near k = (0.89, 0.26, −0.13): the conductivity mass is 3.2, and α uses ⟨√m⟩² = 2.9. Summed over the polar modes, α is 3.26, and with a mean phonon of 78 meV the length √(ħ/2mω) is 4.1 Å. The polaron is bound by 267 meV, and its mass is 7.4. With the band's anisotropy, the coupling adds to the polaron's mass, to first order, as α = 3.95 would in a round band. By direction and band, the masses run from about 1.2 to 7.8 or more, so one mass stands for them only roughly. So heavy a carrier, with so short a length, may really be a small polaron, which this model doesn't describe. The band is no ellipsoid, and by a rough estimate its warping could change the polaron's mass by over a fifth. None of these numbers for the electrons counts as a value, since in r²SCAN another valley, or a flat stretch of the band, lies within 0.05 eV of their edge, and the model leaves that out.", "Holes, at the zone-boundary point k = (1, 0, 0): the conductivity mass is 2.2, and α uses ⟨√m⟩² = 2.6. Summed over the polar modes, α is 3.14, and with a mean phonon of 79 meV the length √(ħ/2mω) is 4.3 Å. The polaron is bound by 258 meV, and its mass is 5.4. With the band's anisotropy, the coupling adds to the polaron's mass, to first order, as α = 4.21 would in a round band. By direction and band, the masses run from about 0.80 to 8.0 or more, so one mass stands for them only roughly. So heavy a carrier, with so short a length, may really be a small polaron, which this model doesn't describe. The band is no ellipsoid, and by a rough estimate its warping could change the polaron's mass by a tenth to a fifth.", "Each band within 0.12 eV of an edge is calculated out to 0.4 Å⁻¹ from it, and interpolated smoothly between the calculated directions. The conductivity mass is from the carriers' mean squared speed in those bands, by Boltzmann's weights. Their kT is set to two fifths of the phonons' energy, so that a parabolic band's current would be carried at that energy.", "For the coupling and the range of masses, a band is taken as a parabola in each direction, which understates α and the polaron's mass where it flattens further out. Where it doesn't reach the phonons' energy, the parabola is fitted where it comes nearest to that, and is rough. In the coupling, a split-off band counts by its Boltzmann factor at 300 K, or is left out if it's over 0.04 eV away and flat in some direction. A polaron's mass is the conductivity mass times the factor that Feynman's whole solution gives for the ellipsoid that best fits its band."]}, "run_times": {"this_property": ["r²SCAN DFPT Γ-point phonons, permittivity and Born charges with their ground state (18 atoms, 72 k-points, further k-points of its own for the field's response): 89 s on 16 vCPUs (AMD EPYC).", "r²SCAN single point with band energies, 2 runs (18 atoms, 36 k-points): 20 s (bands at 105 k-points) and 36 s (bands at 393 k-points) on 16 vCPUs (AMD EPYC).", "r²SCAN single point with band energies (18 atoms, 36 k-points, bands at 1 k-point): 14 s on 4 vCPUs (AMD EPYC).", "Together these used 40 vCPU-minutes."]}}